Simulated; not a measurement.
{"formula": "FeCoPd4", "space_group": "P4/mmm", "property": "orbital make-up of the electronic states", "method": {"name": "r²SCAN, with Löwdin's projections of the states", "program": "our DFT code", "known_error": "In our tests on 61 crystals, our DFT code and VASP agreed within 0.05 eV on a centre and 1 point on a share nine times in ten, but another choice of orbitals often changes a share by 10 to 60% of itself, and typically moves a centre by 0.1 eV, or by 0.3 for an early metal's d and 0.7 for a metal's p."}, "notes": ["Our DFT code projects the states on free atoms' orbitals, made orthogonal by Löwdin's method, and our own script averages over energy, so counts and shares are approximate.", "A shell's centre is the mean energy of the middle 80% of its filled states, over all its element's atoms, and its marks are the means around their 10% and 90% points. Its count includes its share of the bonds, so a formally empty shell has one too.", "Energies are from the Fermi level, and states are counted down to −12 eV. A shell may have gaps between its marks, so its centre is a mean and needn't be a level. Weight in a distant band can pull a mark far out, and the centre too.", "Densities of states are of both spins, and are converged to about 5%, except beside narrow peaks and in dips. Those at the Fermi level are averaged over about 0.1 eV, so beside a steep edge they take in its tail.", "The rest of the states lies in shells that aren't named, such as most elements' outer s, or in no orbital, as between the atoms. Most metals' empty p shells aren't projected on, so their neighbours' counts and shares take in part of that weight.", "The remaining notes are on the crystal's structure and ground state.", "r²SCAN puts the magnetic metals Cr, Fe and Co too low in energy beside many of their compounds, so one that has been made can seem unstable, most of all where that element is among its competing phases.", "r²SCAN can give a metal moments that are too large, or that the real one lacks, and can choose the wrong order."], "values": {"filled_shells": {"Fe 3d": {"electrons_per_atom": 6.5, "centre_eV": -3.45, "lower_mark_eV": -5.4, "upper_mark_eV": -0.8}, "Co 3d": {"electrons_per_atom": 7.6, "centre_eV": -2.75, "lower_mark_eV": -4.9, "upper_mark_eV": -0.6}, "Pd 4d": {"electrons_per_atom": 9.3, "centre_eV": -3.0, "lower_mark_eV": -5.1, "upper_mark_eV": -1.1}}, "states_at_the_fermi_level_per_eV_per_atom": 0.61, "mean_states_per_eV_per_atom_in_ranges_from_the_fermi_level": {"−1.5 to 0 eV": 1.25, "−0.3 to 0 eV": 0.69, "0 to 0.3 eV": 0.62, "0 to 1.5 eV": 0.76}, "shares_at_the_fermi_level_percent": {"Pd 4d": 34, "Co 3d": 29, "Fe 3d": 18, "the rest": 19}, "states_at_the_fermi_level_per_eV_per_atom_of_its_element": {"Fe 3d": 0.67, "Co 3d": 1.07, "Pd 4d": 0.31}}, "structure": {"cell": {"a": 2.724, "c": 11.3}, "sites": [["Fe", "1a", 0, 0, 0], ["Co", "1d", 0.5, 0.5, 0.5], ["Pd", "2g", 0, 0, 0.3427], ["Pd", "2h", 0.5, 0.5, 0.1591]], "relaxed_in": "r²SCAN", "starting_structure": "a calculated one from the Alexandria database"}, "ground_state": {"method": "r²SCAN", "program": "our DFT code", "energy_above_hull_meV_per_atom": 30, "magnetic_order": "ferromagnetic"}, "notes_on_the_results": {"notes": ["Within 1.5 eV of the Fermi level the density of states, per eV and atom and averaged over about 0.1 eV, is highest (1.98) at −1.40 eV. Within 1.5 eV of the Fermi level it is lowest (0.60) at +0.10 eV."]}, "run_times": {"this_property": ["Our DFT code, r²SCAN single point with density of states (6 atoms, 676 k-points, 3,456-point k-mesh for the density of states, spin-polarised): 28 s on 16 vCPUs (AMD EPYC)."]}}